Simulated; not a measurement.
{"formula": "BaPd5Bi3", "space_group": "Cmcm", "property": "Bader charges", "method": {"name": "r²SCAN, with Bader's analysis of the density", "program": "our DFT code", "known_error": "In our tests on over 100 crystals, our DFT code's and VASP's mean charges of an element differed by 0.01 e in the median, and by about 0.3 e at most, in perchlorates, where our DFT code's match a calculation with all the electrons."}, "notes": ["Sites are numbered by element in the order of the structure's list, and are given only where an element's atoms differ by 0.05 e or more.", "A Bader charge is not an oxidation state: in a salt it's usually smaller, and in an alloy it also counts how the atoms share the space.", "Our own script averages the atoms' charges, and gives any maximum of the density on a bond between two like atoms of a non-metal or metalloid to those atoms.", "Electrons between the atoms, as in an electride, count as an atom's unless the density has a maximum there.", "The values leave out spin–orbit coupling."], "structure": {"cell": {"a": 4.377, "b": 14.183, "c": 13.575}, "sites": [["Ba", "4c", 0, 0.1726, 0.25], ["Pd", "4a", 0, 0, 0], ["Pd", "8f", 0, 0.1877, 0.5684], ["Pd", "8f", 0, 0.4567, 0.1446], ["Bi", "4c", 0, 0.8956, 0.25], ["Bi", "8f", 0, 0.3753, 0.5407]], "relaxed_in": "r²SCAN", "starting_structure": "a calculated one from the Alexandria database"}, "values": {"mean_charges_e": {"Ba": 1.34, "Pd": -0.38, "Bi": 0.19}, "charges_of_unlike_sites_e": {"Pd1": -0.27, "Pd2": -0.43, "Pd3": -0.39}, "mean_basin_volumes_Å3": {"Ba": 29.5, "Pd": 20.9, "Bi": 25.6}}, "ground_state": {"method": "r²SCAN", "program": "our DFT code", "energy_above_hull_meV_per_atom": 31, "magnetic_order": "none"}, "run_times": {"this_property": ["Our DFT code, r²SCAN single point with Bader charges (18 atoms, 240 k-points): 41 s on 16 vCPUs (Intel Xeon)."]}}